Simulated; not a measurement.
{"formula": "K2TcBr2Cl4", "space_group": "C2/m", "property": "band gap and magnetic moments under pressure", "method": {"name": "r²SCAN+rVV10, from cells of slightly less and more volume with the shape and atoms relaxed, at 0 K", "program": "dft", "known_error": "In our tests of r²SCAN on nine mostly stiff crystals without moments, the gap's dE/d ln V was on average 1.0 eV from the measured one and its dE/dP 7 meV per GPa, though a soft crystal's error per GPa can be many times that, and those tests say nothing of a magnet's slopes."}, "notes": ["The remaining notes are on the crystal's structure and ground state.", "Without a U, the gap in r²SCAN+rVV10 of a compound with moments on an open d shell can be several times too narrow.", "r²SCAN+rVV10 can choose the wrong magnetic order, or give one to a crystal that really has none."], "caution": "Some of these results are doubtful; see the notes after them.", "values": {"gap_slope_with_pressure_meV_per_GPa": -97.4, "gap_slope_with_log_volume_eV": 1.79, "least_direct_gap_slope_with_log_volume_eV": 1.44, "log_moment_slope_with_log_volume": 0.1, "hydrostatic_bulk_modulus_GPa": 18.4}, "structure": {"cell": {"a": 12.215, "b": 6.951, "c": 7.034, "beta": 124.98}, "sites": [["K", "4i", 0.2491, 0, 0.7685], ["Tc", "2a", 0, 0, 0], ["Br", "4i", 0.2493, 0, 0.2958], ["Cl", "8j", 0.0228, 0.2394, 0.7871]], "relaxed_in": "r²SCAN+rVV10", "starting_structure": "a calculated one from the Alexandria database"}, "ground_state": {"method": "r²SCAN+rVV10", "program": "dft", "energy_above_hull_meV_per_atom": 4, "band_gap_eV": 1.98, "magnetic_order": "antiferromagnetic"}, "notes_on_the_results": {"notes": ["With 2% less and more volume (steps of 0.02 in ln V), and the shape and atoms relaxed, in the same magnetic order, the pressure changes by +0.40 and −0.33 GPa, which is a bulk modulus of 18.4 GPa. Each 1% of volume changes a by 0.27%, b by 0.32% and c by 0.40%, and the angles too.", "The r²SCAN+rVV10 gap changes by −36 meV when squeezed and by +35 meV when stretched, so dE/d ln V is 1.79 eV and dE/dP is −97.4 meV per GPa.", "The least direct gap changes by −30 meV when squeezed and by +28 meV when stretched, so its dE/d ln V is 1.44 eV and its dE/dP is −78.5 meV per GPa.", "The integral of the spin density's size, which is 0.36 μB per atom, changes by −0.20% when squeezed and by +0.19% when stretched, so d ln m/d ln V is 0.10.", "Its elastic constants didn't settle whether the structure is mechanically stable, and these results are for it with its symmetry kept."]}, "run_times": {"this_property": ["r²SCAN+rVV10 relaxation in a fixed cell, 9 runs (18 atoms, 90 k-points, spin-polarised): from 15 s (3 steps) to 71 s (4 steps) on 16 vCPUs, summing to 6.2 min.", "r²SCAN+rVV10 single point with band energies, 3 runs (18 atoms, 90 k-points, bands at 40 k-points, spin-polarised): 19 to 38 s each on 16 vCPUs (Intel Xeon), summing to 90 s.", "Together these used 2.1 vCPU-hours."]}}